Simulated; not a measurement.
{"formula": "Cs3LaI6", "space_group": "P4_2/m", "property": "infrared spectrum", "method": {"name": "r²SCAN+rVV10, from the harmonic vibrations at Γ and the Born charges, with the response to a field in r²SCAN", "program": "dft", "known_error": "In our tests of r²SCAN on 200 measured infrared and Raman lines of 41 crystals, half of the frequencies were within 1.6% and nine in ten within 7%, soft ones worst, but no intensity was compared with a measurement."}, "notes": ["By symmetry, the optical modes are 7Ag + 7Bg + 5Eg, seen in Raman spectra alone; 6Au + 10Eu, seen in infrared spectra alone; and 7Bu, seen in neither.", "Only a few kinds of bond are examined in naming a mode's motion, so it may also stretch others.", "The lines are at their harmonic, transverse frequencies. Stability away from Γ wasn't calculated. Intensities are areas, averaged over directions and for a mole of the formula as it's written. A relative one has the largest as 100, and is null where symmetry forbids the line. Brackets give the direction of the field that is absorbed. Only the main shares of the kinetic energy are given.", "The values leave out spin–orbit coupling.", "The remaining notes are on the crystal's structure and ground state.", "The gap of a halide in r²SCAN+rVV10 is typically 25 to 35% too narrow, by our tests.", "With spin–orbit coupling a gap in r²SCAN+rVV10 is usually too narrow, so it needn't be nearer the real one than the gap without."], "caution": "Some of these results are doubtful; see the notes after them.", "values": {"infrared_active_lines": 16, "strongest_line_cm-1": 136, "its_intensity_km_per_mol": 267, "total_intensity_km_per_mol": 659, "highest_polar_longitudinal_frequency_cm-1": 156, "lines": [{"frequency_cm-1": 17, "symmetry": "Eg", "relative_intensity": null, "raman_active": true, "kinetic_energy": "I 78%, Cs 22%", "motion": "turns LaI₆ groups"}, {"frequency_cm-1": 22, "symmetry": "Bu", "relative_intensity": null, "raman_active": false, "kinetic_energy": "I 87%", "motion": "shifts LaI₆ groups"}, {"frequency_cm-1": 22, "symmetry": "Au (∥ c)", "relative_intensity": 9, "raman_active": false, "kinetic_energy": "I 67%, Cs 33%", "motion": "bends LaI₆ groups"}, {"frequency_cm-1": 24, "symmetry": "Bu", "relative_intensity": null, "raman_active": false, "kinetic_energy": "Cs 54%, I 42%"}, {"frequency_cm-1": 25, "symmetry": "Eu (⊥ c)", "relative_intensity": 0, "raman_active": false, "kinetic_energy": "I 50%, Cs 36%"}, {"frequency_cm-1": 30, "symmetry": "Bg", "relative_intensity": null, "raman_active": true, "kinetic_energy": "I 80%, Cs 20%", "motion": "turns LaI₆ groups"}, {"frequency_cm-1": 31, "symmetry": "Eg", "relative_intensity": null, "raman_active": true, "kinetic_energy": "Cs 58%, I 42%"}, {"frequency_cm-1": 34, "symmetry": "Ag", "relative_intensity": null, "raman_active": true, "kinetic_energy": "Cs 67%, I 33%"}, {"frequency_cm-1": 37, "symmetry": "Au (∥ c)", "relative_intensity": 2, "raman_active": false, "kinetic_energy": "Cs 59%, I 40%"}, {"frequency_cm-1": 37, "symmetry": "Eu (⊥ c)", "relative_intensity": 4, "raman_active": false, "kinetic_energy": "Cs 47%, I 45%"}, {"frequency_cm-1": 39, "symmetry": "Bu", "relative_intensity": null, "raman_active": false, "kinetic_energy": "I 79%, Cs 17%", "motion": "bends LaI₆ groups"}, {"frequency_cm-1": 40, "symmetry": "Eg", "relative_intensity": null, "raman_active": true, "kinetic_energy": "I 83%, Cs 17%", "motion": "turns LaI₆ groups"}, {"frequency_cm-1": 43, "symmetry": "Bg", "relative_intensity": null, "raman_active": true, "kinetic_energy": "Cs 85%, I 15%"}, {"frequency_cm-1": 44, "symmetry": "Bu", "relative_intensity": null, "raman_active": false, "kinetic_energy": "I 73%, Cs 22%", "motion": "bends LaI₆ groups"}, {"frequency_cm-1": 44, "symmetry": "Ag", "relative_intensity": null, "raman_active": true, "kinetic_energy": "I 85%", "motion": "bends LaI₆ groups"}, {"frequency_cm-1": 45, "symmetry": "Eu (⊥ c)", "relative_intensity": 1, "raman_active": false, "kinetic_energy": "Cs 73%, I 23%"}, {"frequency_cm-1": 47, "symmetry": "Bu", "relative_intensity": null, "raman_active": false, "kinetic_energy": "I 50%, Cs 39%"}, {"frequency_cm-1": 47, "symmetry": "Au (∥ c)", "relative_intensity": 2, "raman_active": false, "kinetic_energy": "I 89%", "motion": "bends LaI₆ groups"}, {"frequency_cm-1": 50, "symmetry": "Eu (⊥ c)", "relative_intensity": 11, "raman_active": false, "kinetic_energy": "I 53%, Cs 42%"}, {"frequency_cm-1": 52, "symmetry": "Eg", "relative_intensity": null, "raman_active": true, "kinetic_energy": "I 96%", "motion": "bends LaI₆ groups"}, {"frequency_cm-1": 54, "symmetry": "Ag", "relative_intensity": null, "raman_active": true, "kinetic_energy": "Cs 57%, I 43%"}, {"frequency_cm-1": 55, "symmetry": "Au (∥ c)", "relative_intensity": 9, "raman_active": false, "kinetic_energy": "I 65%, Cs 32%", "motion": "bends LaI₆ groups"}, {"frequency_cm-1": 57, "symmetry": "Eu (⊥ c)", "relative_intensity": 1, "raman_active": false, "kinetic_energy": "I 51%, Cs 36%", "motion": "bends LaI₆ groups"}, {"frequency_cm-1": 57, "symmetry": "Bg", "relative_intensity": null, "raman_active": true, "kinetic_energy": "I 63%, Cs 37%"}, {"frequency_cm-1": 59, "symmetry": "Au (∥ c)", "relative_intensity": 2, "raman_active": false, "kinetic_energy": "I 45%, Cs 36%, La 19%"}, {"frequency_cm-1": 62, "symmetry": "Ag", "relative_intensity": null, "raman_active": true, "kinetic_energy": "I 88%", "motion": "bends LaI₆ groups"}, {"frequency_cm-1": 62, "symmetry": "Eu (⊥ c)", "relative_intensity": 9, "raman_active": false, "kinetic_energy": "I 54%, Cs 40%"}, {"frequency_cm-1": 64, "symmetry": "Bg", "relative_intensity": null, "raman_active": true, "kinetic_energy": "I 92%", "motion": "bends LaI₆ groups"}, {"frequency_cm-1": 66, "symmetry": "Eu (⊥ c)", "relative_intensity": 24, "raman_active": false, "kinetic_energy": "Cs 53%, I 43%"}, {"frequency_cm-1": 67, "symmetry": "Bg", "relative_intensity": null, "raman_active": true, "kinetic_energy": "I 52%, Cs 48%"}, {"frequency_cm-1": 69, "symmetry": "Ag", "relative_intensity": null, "raman_active": true, "kinetic_energy": "I 52%, Cs 48%"}, {"frequency_cm-1": 76, "symmetry": "Eu (⊥ c)", "relative_intensity": 1, "raman_active": false, "kinetic_energy": "I 50%, Cs 40%", "motion": "bends LaI₆ groups"}, {"frequency_cm-1": 78, "symmetry": "Bu", "relative_intensity": null, "raman_active": false, "kinetic_energy": "Cs 61%, I 34%"}, {"frequency_cm-1": 96, "symmetry": "Eg", "relative_intensity": null, "raman_active": true, "kinetic_energy": "I 100%", "motion": "stretches La–I antisymmetrically"}, {"frequency_cm-1": 101, "symmetry": "Bg", "relative_intensity": null, "raman_active": true, "kinetic_energy": "I 99%", "motion": "stretches La–I antisymmetrically"}, {"frequency_cm-1": 101, "symmetry": "Ag", "relative_intensity": null, "raman_active": true, "kinetic_energy": "I 99%", "motion": "stretches La–I antisymmetrically"}, {"frequency_cm-1": 116, "symmetry": "Bg", "relative_intensity": null, "raman_active": true, "kinetic_energy": "I 99%", "motion": "stretches La–I symmetrically"}, {"frequency_cm-1": 118, "symmetry": "Ag", "relative_intensity": null, "raman_active": true, "kinetic_energy": "I 100%", "motion": "stretches La–I symmetrically"}, {"frequency_cm-1": 133, "symmetry": "Au (∥ c)", "relative_intensity": 55, "raman_active": false, "kinetic_energy": "La 65%, I 35%", "motion": "stretches La–I antisymmetrically"}, {"frequency_cm-1": 136, "symmetry": "Eu (⊥ c)", "relative_intensity": 100, "raman_active": false, "kinetic_energy": "La 63%, I 36%", "motion": "stretches La–I antisymmetrically"}, {"frequency_cm-1": 139, "symmetry": "Bu", "relative_intensity": null, "raman_active": false, "kinetic_energy": "La 65%, I 35%", "motion": "stretches La–I antisymmetrically"}, {"frequency_cm-1": 145, "symmetry": "Eu (⊥ c)", "relative_intensity": 17, "raman_active": false, "kinetic_energy": "La 64%, I 35%", "motion": "stretches La–I antisymmetrically"}]}, "structure": {"cell": {"a": 10.542, "c": 8.645}, "sites": [["Cs", "2a", 0, 0, 0], ["Cs", "4j", 0.4062, 0.2314, 0], ["La", "2c", 0, 0.5, 0], ["I", "4j", 0.2891, 0.5748, 0], ["I", "8k", 0.0675, 0.2965, 0.2557]], "relaxed_in": "r²SCAN+rVV10", "starting_structure": "a calculated one from the Materials Project"}, "ground_state": {"method": "r²SCAN+rVV10", "program": "dft", "energy_above_hull_meV_per_atom": 0, "magnetic_order": "none"}, "notes_on_the_results": {"notes": ["The Born charges, as means over directions and each element's atoms, are 1.33 for Cs, 3.62 for La and −1.27 for I. A line's dipole needn't follow from the mean Born charges, since their principal values run from −2.11 to −0.80 for I.", "The lowest vibration at Γ, at 17 cm⁻¹, is too near zero to tell whether the crystal would distort.", "The remaining notes are on the crystal's structure and ground state.", "The ground state's band edges weren't searched for again with spin–orbit coupling, so its gap with that may be too wide."]}, "run_times": {"this_property": ["r²SCAN+rVV10 finite-difference Γ-point phonons with their ground state (20 atoms, 3×3×3 k-mesh): 4.3 min on 16 vCPUs (AMD EPYC).", "r²SCAN DFPT permittivity and Born charges with their ground state (20 atoms, 3×3×3 k-mesh, further k-points of its own for the field's response): 52 s on 16 vCPUs (AMD EPYC).", "Together these used 83 vCPU-minutes."]}}